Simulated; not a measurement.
{"subject": "A step of wet etching: the Ge–N bond of GeF₃–NH₂, attacked in water by F⁻, with 3 further water molecules", "context": "The cluster is a free molecule that stands for one site of the oxidised surface of a nitride of Ge, with no lattice to hold it. The etchant is met in ammonium fluoride and buffered HF. Clusters and etchants are crossed systematically, so this needn't be a workable etch, and one step's rate isn't a film's etch rate.", "cluster_smiles": "[F][Ge:1]([F])([F])[NH2:2]", "etchant_smiles": "[F-:3]", "numbered_atoms": "1 is the centre, 2 leaves it, and 3 or an atom like it attacks. Protons on N, O, S and halogens are free to move, so the names are of the starting forms.", "total_charge": -1, "method": {"search": "A learned potential (OrbMol-v2), with a correction for the solvent that we fitted to DFT, searched at random for the complexes, intermediates and saddles, with protons passing directly or by way of the other molecules. It kept only paths on which the named etchant breaks the named bond, though a water may bind the centre too, and which leave the cluster's other bonds whole. So an attack by another of the molecules, on another bond or on a capping group may be faster. Most of that search ran on a quicker network that we taught to copy the potential, which then refined the lowest. All structures are closed shells, so no path by way of radicals, or of the solid's own electrons and holes, was searched.", "structures_and_vibrations": "B3LYP-D4 in PySCF, in a C-PCM continuum of water with SMD's radii (but at least 2 Å for metals), then converged the lowest candidates, followed each saddle downhill to both its ends by relaxations in short steps, and gave the vibrations, by differences of its forces. Its basis is def2-SVP on H to F, and def2-TZVP on heavier atoms without the main groups' f functions, with diffuse functions on N, chalcogens and halogens. Every structure, vibration and energy here is from DFT or beyond. ", "energies": "Final energies are single points by PySCF, in the def2-TZVPD basis with density fitting, in SMD's continuum of water at 25 °C, with SMD18's radii for Br and I and at least 2 Å for each metal. Elements past Kr have def2's scalar-relativistic core potentials, and there is no other relativity, no spin–orbit coupling and no counterpoise correction. The second continuum is C-PCM, with 1.2 times the van der Waals radii (1.32 Å for H, and at least 2.4 Å for metals) and no surface tensions. The values in a vacuum are on the same structures. There most ions with two or more negative charges don't bind their last electrons, which only the basis holds in. CCSD(T) is a composite estimate of its basis limit in a vacuum, with ωB97M-V's solvation energy added: Hartree–Fock in quadruple zeta, MP2's correlation extrapolated from triple and quadruple zeta (both by PySCF), and Psi4's DLPNO-CCSD(T) less its local MP2 in triple zeta, with its normal cut-offs, but for a tight one on pairs and looser ones on triples. The bases are jun-cc-pV(n+d)Z for H, B to F and Al to Cl, cc-pwCVnZ for the d block, and aug-cc-pwCVnZ less its highest diffuse shell for the heavier p block, with core potentials from Cu on. The d block's outer cores and the heavier p block's d shells are correlated, and other cores are frozen. On 14 small reactions of ours, the local approximation was 0.014 eV (0.6% of their mean size) from canonical CCSD(T) on average, and at most 0.04 eV (3%), and bound every complex a little too weakly.", "charges_and_bond_orders": "Charges, Wiberg's bond orders (both in intrinsic atomic orbitals) and frontier levels are ωB97M-V's in SMD. Atoms are numbered by their lines in that point's own structure, and angles are in degrees.", "free_energies": "A free energy adds to each method's energy the zero-point and thermal terms of a rigid rotor and harmonic oscillator, with Grimme's free-rotor entropy for soft modes, at 1 mol/L. Each state is the lowest arrangement that was found for it, with no symmetry number or entropy of conformers, so values are for one bond. Changes of conformer and of hydrogen bonds, the moves of protons away from an intermediate's centre or within the reactants' and products' complexes, and a metal's uptake of water are all taken to be fast.", "barriers_and_rates": "The barrier is the largest rise in free energy along the path, from the separate reactants, their complex, or any intermediate that is reached before that rise's top. B3LYP-D4, with estimated thermal terms, judges which minima off the path are so reached. But where such a minimum seemed deep enough to raise the barrier, and its way in lay within about 30 kJ/mol of that top, ωB97M-V at 25 °C settles it for all methods. Every method's barrier is along the path that is lowest by ωB97M-V, which needn't be its own lowest. Rates are Eyring's, with no tunnelling or recrossing. The continuum is that of pure water at 25 °C at every temperature, which is a rough stand-in for a hot or concentrated bath, and its own entropy is counted in the energy. Bringing molecules together costs a gas's entropy here, so a barrier from the separate reactants probably grows too fast with temperature, by roughly 15 kJ/mol in 100 K, and these rates give no reliable activation energy."}, "known_errors": "These calculations missed their check against measurements, in every method. On 31 measured rates of molecules in water, ωB97M-V's barriers are 13 kJ/mol (17%) off on average, which is over a hundredfold in rate. It orders 49 of 53 clearly different pairs of molecules' rates rightly, but its differences are about as far off as the measured ones are large. Against 19 etch rates of Si, Ge and their compounds, each taken as one site's barrier, it's 27 kJ/mol (30%) off, and orders only 16 of 21 clear pairs rightly, so it doesn't predict selectivities. Its 22 activation energies are 30 kJ/mol (51%) too low on average. No molecule tested an oxidation, fluoride's attack on Si, or any bond of Si or Ge but Si–O, and nothing tested HfO₂, ZrO₂, a low-k film or any III–V compound but AlN. In our own tests, three new searches in place of the one, with an earlier and less thorough way of following them up, moved 102 barriers by 4 kJ/mol (6%) on average, 13 of them by over 10, and by at most 26. Converging and vibrating the structures again in a triple-zeta basis on every atom moved 21 smaller cases' barriers by 1.2 kJ/mol (1.4%) on average, and by at most 4. The forces leave out the grid's response. Adding it, on a finer grid, moved 34 structures' free energies by 0.3 kJ/mol on average (0.4% of a typical barrier), and by at most 3.", "separate_reactants": {"about": "The zero of every level is the cluster alone at 1 mol/L, and the etchant together with its waters at 1 mol/L, each in the continuum.", "cluster": {"centre": "Ge2", "centre's_charge": 1.94, "centre's_neighbours": [{"atoms": "Ge2–N1", "group": "NH₂, which leaves", "length_ang": 1.785, "bond_order": 0.96, "charge": -0.97, "hydrogen_bonds_accepted": 0}, {"atoms": "Ge2–F3", "group": "F", "length_ang": 1.741, "bond_order": 0.66, "charge": -0.56, "hydrogen_bonds_accepted": 0, "angle_from_the_leaving_atom": 112}, {"atoms": "Ge2–F4", "group": "F", "length_ang": 1.741, "bond_order": 0.66, "charge": -0.56, "hydrogen_bonds_accepted": 0, "angle_from_the_leaving_atom": 112}, {"atoms": "Ge2–F5", "group": "F", "length_ang": 1.75, "bond_order": 0.65, "charge": -0.56, "hydrogen_bonds_accepted": 0, "angle_from_the_leaving_atom": 121}], "highest_filled_eV": -11.153, "lowest_empty_eV": 0.429}, "etchant_with_its_waters": {"molecules": "F⁻ + 3 H₂O", "highest_filled_eV": -11.043, "imaginary_modes_counted_as_real_per_cm": ["44i"]}}, "mechanism": "associative: the centre takes a new group, and the bond breaks afterwards", "lowest_path_found": [{"point": "the reactants' complex", "molecules": "GeH₂NF₃ + F⁻ + 3 H₂O", "free_energy_at_25_C_kJ_per_mol": {"ωB97M-V": 26.7, "PBE0-D3(BJ)": 25.8, "r²SCAN-D4": 22.6, "LC-ωPBE-D3(BJ)": 31.2, "CCSD(T)": 25.6, "ωB97M-V in C-PCM": 31.4}, "energy_without_thermal_terms_by_ωB97M-V_kJ_per_mol": -31.0, "centre": "Ge2", "centre's_charge": 1.91, "centre's_neighbours": [{"atoms": "Ge2–N5", "group": "NH₂, which leaves", "length_ang": 1.777, "bond_order": 0.99, "charge": -0.98, "hydrogen_bonds_accepted": 0}, {"atoms": "Ge2–F1", "group": "F", "length_ang": 1.757, "bond_order": 0.63, "charge": -0.55, "hydrogen_bonds_accepted": 0, "angle_from_the_leaving_atom": 121}, {"atoms": "Ge2–F3", "group": "F", "length_ang": 1.741, "bond_order": 0.67, "charge": -0.55, "hydrogen_bonds_accepted": 0, "angle_from_the_leaving_atom": 114}, {"atoms": "Ge2–F4", "group": "F", "length_ang": 1.748, "bond_order": 0.65, "charge": -0.55, "hydrogen_bonds_accepted": 0, "angle_from_the_leaving_atom": 112}]}, {"point": "held point 1", "what": "No lower saddle was found for this part, in which Ge2–O8 forms. In its place this is the structure relaxed with Ge2–O8 held apart, from which DFT falls to the bonded side when it's let go.", "force_left_on_that_bond_eV_per_ang": 0.01, "free_energy_at_25_C_kJ_per_mol": {"ωB97M-V": 28.1, "PBE0-D3(BJ)": 28.6, "r²SCAN-D4": 23.6, "LC-ωPBE-D3(BJ)": 32.8, "CCSD(T)": 28.4, "ωB97M-V in C-PCM": 28.7}, "energy_without_thermal_terms_by_ωB97M-V_kJ_per_mol": -30.4, "centre": "Ge2", "centre's_charge": 1.9, "centre's_neighbours": [{"atoms": "Ge2–N5", "group": "NH₂, which leaves", "length_ang": 1.779, "bond_order": 0.99, "charge": -0.98, "hydrogen_bonds_accepted": 0}, {"atoms": "Ge2–F1", "group": "F", "length_ang": 1.756, "bond_order": 0.63, "charge": -0.55, "hydrogen_bonds_accepted": 0, "angle_from_the_leaving_atom": 120}, {"atoms": "Ge2–F3", "group": "F", "length_ang": 1.743, "bond_order": 0.66, "charge": -0.56, "hydrogen_bonds_accepted": 0, "angle_from_the_leaving_atom": 115}, {"atoms": "Ge2–F4", "group": "F", "length_ang": 1.746, "bond_order": 0.66, "charge": -0.56, "hydrogen_bonds_accepted": 0, "angle_from_the_leaving_atom": 112}, {"atoms": "Ge2–O8", "group": "OH₂", "length_ang": 3.46, "bond_order": 0, "charge": -0.85, "hydrogen_bonds_accepted": 0, "angle_from_the_leaving_atom": 78}]}, {"point": "intermediate 1", "what": "an adduct", "molecules": "GeH₄NOF₃ + F⁻ + 2 H₂O", "free_energy_at_25_C_kJ_per_mol": {"ωB97M-V": -11.9, "PBE0-D3(BJ)": -11.4, "r²SCAN-D4": -23.1, "LC-ωPBE-D3(BJ)": -8.6, "CCSD(T)": 2.4, "ωB97M-V in C-PCM": -29.2}, "energy_without_thermal_terms_by_ωB97M-V_kJ_per_mol": -79.7, "centre": "Ge2", "centre's_charge": 1.82, "centre's_neighbours": [{"atoms": "Ge2–N5", "group": "NH₂, which leaves", "length_ang": 1.81, "bond_order": 0.89, "charge": -0.99, "hydrogen_bonds_accepted": 0}, {"atoms": "Ge2–F1", "group": "F", "length_ang": 1.834, "bond_order": 0.52, "charge": -0.64, "hydrogen_bonds_accepted": 0, "angle_from_the_leaving_atom": 94}, {"atoms": "Ge2–F3", "group": "F", "length_ang": 1.787, "bond_order": 0.58, "charge": -0.6, "hydrogen_bonds_accepted": 0, "angle_from_the_leaving_atom": 121}, {"atoms": "Ge2–F4", "group": "F", "length_ang": 1.788, "bond_order": 0.58, "charge": -0.6, "hydrogen_bonds_accepted": 0, "angle_from_the_leaving_atom": 129}, {"atoms": "Ge2–O8", "group": "OH₂", "length_ang": 1.931, "bond_order": 0.5, "charge": -0.76, "hydrogen_bonds_accepted": 0, "angle_from_the_leaving_atom": 92}]}, {"point": "saddle 1", "what": "Between the two ends of its descents, H16 moves from O8 to O9 and H17 moves from O9 to F6.", "unstable_mode_per_cm": "725i", "that_mode_mostly_changes": ["O8–H16", "O9–H16"], "free_energy_at_25_C_kJ_per_mol": {"ωB97M-V": 6.2, "PBE0-D3(BJ)": 1.8, "r²SCAN-D4": -12.0, "LC-ωPBE-D3(BJ)": 6.0, "CCSD(T)": 24.2, "ωB97M-V in C-PCM": -8.7}, "energy_without_thermal_terms_by_ωB97M-V_kJ_per_mol": -59.0, "centre": "Ge2", "centre's_charge": 1.81, "centre's_neighbours": [{"atoms": "Ge2–N5", "group": "NH₂, which leaves", "length_ang": 1.813, "bond_order": 0.88, "charge": -0.99, "hydrogen_bonds_accepted": 0}, {"atoms": "Ge2–F1", "group": "F", "length_ang": 1.792, "bond_order": 0.57, "charge": -0.6, "hydrogen_bonds_accepted": 0, "angle_from_the_leaving_atom": 120}, {"atoms": "Ge2–F3", "group": "F", "length_ang": 1.843, "bond_order": 0.51, "charge": -0.64, "hydrogen_bonds_accepted": 0, "angle_from_the_leaving_atom": 93}, {"atoms": "Ge2–F4", "group": "F", "length_ang": 1.794, "bond_order": 0.57, "charge": -0.6, "hydrogen_bonds_accepted": 0, "angle_from_the_leaving_atom": 129}, {"atoms": "Ge2–O8", "group": "OH", "length_ang": 1.902, "bond_order": 0.54, "charge": -0.79, "hydrogen_bonds_accepted": 1, "angle_from_the_leaving_atom": 92}], "other_changing_bonds": [{"atoms": "F6–H17", "length_ang": 1.305, "bond_order": 0.28}, {"atoms": "O8–H16", "length_ang": 1.239, "bond_order": 0.39}, {"atoms": "O9–H16", "length_ang": 1.183, "bond_order": 0.45}, {"atoms": "O9–H17", "length_ang": 1.088, "bond_order": 0.56}]}, {"point": "intermediate 2", "what": "an adduct", "molecules": "GeH₃NOF₃⁻ + HF + 2 H₂O", "free_energy_at_25_C_kJ_per_mol": {"ωB97M-V": -33.8, "PBE0-D3(BJ)": -34.1, "r²SCAN-D4": -43.1, "LC-ωPBE-D3(BJ)": -30.9, "CCSD(T)": -23.3, "ωB97M-V in C-PCM": -48.1}, "energy_without_thermal_terms_by_ωB97M-V_kJ_per_mol": -103.8, "centre": "Ge2", "centre's_charge": 1.81, "centre's_neighbours": [{"atoms": "Ge2–N5", "group": "NH₂, which leaves", "length_ang": 1.868, "bond_order": 0.73, "charge": -0.9, "hydrogen_bonds_accepted": 1}, {"atoms": "Ge2–F1", "group": "F", "length_ang": 1.788, "bond_order": 0.59, "charge": -0.59, "hydrogen_bonds_accepted": 0, "angle_from_the_leaving_atom": 121}, {"atoms": "Ge2–F3", "group": "F", "length_ang": 1.842, "bond_order": 0.5, "charge": -0.65, "hydrogen_bonds_accepted": 0, "angle_from_the_leaving_atom": 91}, {"atoms": "Ge2–F4", "group": "F", "length_ang": 1.882, "bond_order": 0.45, "charge": -0.62, "hydrogen_bonds_accepted": 1, "angle_from_the_leaving_atom": 89}, {"atoms": "Ge2–O8", "group": "OH", "length_ang": 1.775, "bond_order": 0.79, "charge": -0.9, "hydrogen_bonds_accepted": 0, "angle_from_the_leaving_atom": 122}]}, {"point": "saddle 2", "what": "Between the two ends of its descents, H10 moves from F6 to O8 and H15 moves from O8 to N5.", "unstable_mode_per_cm": "957i", "that_mode_mostly_changes": ["N5–H15", "O8–H15"], "free_energy_at_25_C_kJ_per_mol": {"ωB97M-V": -22.3, "PBE0-D3(BJ)": -29.9, "r²SCAN-D4": -42.3, "LC-ωPBE-D3(BJ)": -25.9, "CCSD(T)": -5.5, "ωB97M-V in C-PCM": -29.5}, "energy_without_thermal_terms_by_ωB97M-V_kJ_per_mol": -87.4, "centre": "Ge2", "centre's_charge": 1.83, "centre's_neighbours": [{"atoms": "Ge2–N5", "group": "NH₂, which leaves", "length_ang": 1.879, "bond_order": 0.69, "charge": -0.87, "hydrogen_bonds_accepted": 1}, {"atoms": "Ge2–F1", "group": "F", "length_ang": 1.868, "bond_order": 0.47, "charge": -0.62, "hydrogen_bonds_accepted": 1, "angle_from_the_leaving_atom": 90}, {"atoms": "Ge2–F3", "group": "F", "length_ang": 1.781, "bond_order": 0.6, "charge": -0.59, "hydrogen_bonds_accepted": 0, "angle_from_the_leaving_atom": 119}, {"atoms": "Ge2–F4", "group": "F", "length_ang": 1.832, "bond_order": 0.51, "charge": -0.64, "hydrogen_bonds_accepted": 0, "angle_from_the_leaving_atom": 91}, {"atoms": "Ge2–O7", "group": "OH", "length_ang": 1.785, "bond_order": 0.77, "charge": -0.87, "hydrogen_bonds_accepted": 0, "angle_from_the_leaving_atom": 122}], "other_changing_bonds": [{"atoms": "N5–H15", "length_ang": 1.326, "bond_order": 0.4}, {"atoms": "F6–H10", "length_ang": 1.259, "bond_order": 0.31}, {"atoms": "O8–H10", "length_ang": 1.111, "bond_order": 0.53}, {"atoms": "O8–H15", "length_ang": 1.187, "bond_order": 0.45}]}, {"point": "intermediate 3", "what": "an adduct", "molecules": "GeH₄NOF₃ + F⁻ + 2 H₂O", "free_energy_at_25_C_kJ_per_mol": {"ωB97M-V": -46.0, "PBE0-D3(BJ)": -46.1, "r²SCAN-D4": -58.1, "LC-ωPBE-D3(BJ)": -43.8, "CCSD(T)": -33.6, "ωB97M-V in C-PCM": -56.7}, "energy_without_thermal_terms_by_ωB97M-V_kJ_per_mol": -128.3, "centre": "Ge2", "centre's_charge": 1.85, "centre's_neighbours": [{"atoms": "Ge2–N5", "group": "NH₃, which leaves", "length_ang": 2.004, "bond_order": 0.52, "charge": -0.76, "hydrogen_bonds_accepted": 0}, {"atoms": "Ge2–F1", "group": "F", "length_ang": 1.79, "bond_order": 0.58, "charge": -0.6, "hydrogen_bonds_accepted": 0, "angle_from_the_leaving_atom": 87}, {"atoms": "Ge2–F3", "group": "F", "length_ang": 1.815, "bond_order": 0.55, "charge": -0.62, "hydrogen_bonds_accepted": 0, "angle_from_the_leaving_atom": 170}, {"atoms": "Ge2–F4", "group": "F", "length_ang": 1.791, "bond_order": 0.58, "charge": -0.6, "hydrogen_bonds_accepted": 0, "angle_from_the_leaving_atom": 86}, {"atoms": "Ge2–O7", "group": "OH", "length_ang": 1.762, "bond_order": 0.82, "charge": -0.91, "hydrogen_bonds_accepted": 0, "angle_from_the_leaving_atom": 98}]}, {"point": "saddle 3", "what": "Between the two ends of its descents, Ge2–F6 forms.", "unstable_mode_per_cm": "119i", "that_mode_mostly_changes": ["Ge2–F6"], "free_energy_at_25_C_kJ_per_mol": {"ωB97M-V": -32.3, "PBE0-D3(BJ)": -25.3, "r²SCAN-D4": -43.3, "LC-ωPBE-D3(BJ)": -26.0, "CCSD(T)": -14.5, "ωB97M-V in C-PCM": -39.8}, "energy_without_thermal_terms_by_ωB97M-V_kJ_per_mol": -117.0, "centre": "Ge2", "centre's_charge": 1.83, "centre's_neighbours": [{"atoms": "Ge2–N5", "group": "NH₃, which leaves", "length_ang": 1.959, "bond_order": 0.56, "charge": -0.75, "hydrogen_bonds_accepted": 0}, {"atoms": "Ge2–F1", "group": "F", "length_ang": 1.842, "bond_order": 0.5, "charge": -0.62, "hydrogen_bonds_accepted": 1, "angle_from_the_leaving_atom": 86}, {"atoms": "Ge2–F3", "group": "F", "length_ang": 1.83, "bond_order": 0.52, "charge": -0.63, "hydrogen_bonds_accepted": 0, "angle_from_the_leaving_atom": 86}, {"atoms": "Ge2–F4", "group": "F", "length_ang": 1.776, "bond_order": 0.6, "charge": -0.59, "hydrogen_bonds_accepted": 0, "angle_from_the_leaving_atom": 105}, {"atoms": "Ge2–F6", "group": "F", "length_ang": 2.753, "bond_order": 0.08, "charge": -0.71, "hydrogen_bonds_accepted": 3, "angle_from_the_leaving_atom": 65}, {"atoms": "Ge2–O7", "group": "OH", "length_ang": 1.778, "bond_order": 0.8, "charge": -0.88, "hydrogen_bonds_accepted": 0, "angle_from_the_leaving_atom": 145}]}, {"point": "intermediate 4", "what": "an adduct", "molecules": "GeH₄NOF₄⁻ + 2 H₂O", "free_energy_at_25_C_kJ_per_mol": {"ωB97M-V": -106.2, "PBE0-D3(BJ)": -94.9, "r²SCAN-D4": -115.1, "LC-ωPBE-D3(BJ)": -98.4, "CCSD(T)": -84.0, "ωB97M-V in C-PCM": -116.3}, "energy_without_thermal_terms_by_ωB97M-V_kJ_per_mol": -188.5, "centre": "Ge2", "centre's_charge": 1.82, "centre's_neighbours": [{"atoms": "Ge2–N5", "group": "NH₃, which leaves", "length_ang": 2.033, "bond_order": 0.48, "charge": -0.74, "hydrogen_bonds_accepted": 0}, {"atoms": "Ge2–F1", "group": "F", "length_ang": 1.84, "bond_order": 0.5, "charge": -0.65, "hydrogen_bonds_accepted": 0, "angle_from_the_leaving_atom": 86}, {"atoms": "Ge2–F3", "group": "F", "length_ang": 1.83, "bond_order": 0.51, "charge": -0.64, "hydrogen_bonds_accepted": 0, "angle_from_the_leaving_atom": 88}, {"atoms": "Ge2–F4", "group": "F", "length_ang": 1.84, "bond_order": 0.5, "charge": -0.65, "hydrogen_bonds_accepted": 0, "angle_from_the_leaving_atom": 88}, {"atoms": "Ge2–F6", "group": "F", "length_ang": 1.865, "bond_order": 0.47, "charge": -0.62, "hydrogen_bonds_accepted": 1, "angle_from_the_leaving_atom": 86}, {"atoms": "Ge2–O7", "group": "OH", "length_ang": 1.842, "bond_order": 0.64, "charge": -0.86, "hydrogen_bonds_accepted": 1, "angle_from_the_leaving_atom": 179}]}, {"point": "saddle 4", "what": "Between the two ends of its descents, Ge2–N5 breaks.", "unstable_mode_per_cm": "155i", "that_mode_mostly_changes": ["Ge2–N5"], "free_energy_at_25_C_kJ_per_mol": {"ωB97M-V": -34.0, "PBE0-D3(BJ)": -24.5, "r²SCAN-D4": -40.7, "LC-ωPBE-D3(BJ)": -23.0, "CCSD(T)": -18.4, "ωB97M-V in C-PCM": -49.8}, "energy_without_thermal_terms_by_ωB97M-V_kJ_per_mol": -107.0, "centre": "Ge2", "centre's_charge": 1.88, "centre's_neighbours": [{"atoms": "Ge2–N5", "group": "NH₃, which leaves", "length_ang": 2.964, "bond_order": 0.07, "charge": -0.85, "hydrogen_bonds_accepted": 1}, {"atoms": "Ge2–F1", "group": "F", "length_ang": 1.822, "bond_order": 0.54, "charge": -0.63, "hydrogen_bonds_accepted": 0, "angle_from_the_leaving_atom": 91}, {"atoms": "Ge2–F3", "group": "F", "length_ang": 1.842, "bond_order": 0.5, "charge": -0.61, "hydrogen_bonds_accepted": 1, "angle_from_the_leaving_atom": 87}, {"atoms": "Ge2–F4", "group": "F", "length_ang": 1.784, "bond_order": 0.59, "charge": -0.59, "hydrogen_bonds_accepted": 0, "angle_from_the_leaving_atom": 73}, {"atoms": "Ge2–F6", "group": "F", "length_ang": 1.772, "bond_order": 0.6, "charge": -0.59, "hydrogen_bonds_accepted": 0, "angle_from_the_leaving_atom": 176}, {"atoms": "Ge2–O7", "group": "OH", "length_ang": 1.798, "bond_order": 0.71, "charge": -0.86, "hydrogen_bonds_accepted": 1, "angle_from_the_leaving_atom": 68}]}, {"point": "the products' complex", "molecules": "GeH₂O₂F₄²⁻ + NH₄⁺ + H₂O", "free_energy_at_25_C_kJ_per_mol": {"ωB97M-V": -93.3, "PBE0-D3(BJ)": -81.5, "r²SCAN-D4": -105.4, "LC-ωPBE-D3(BJ)": -85.4, "CCSD(T)": -63.7, "ωB97M-V in C-PCM": -99.8}, "energy_without_thermal_terms_by_ωB97M-V_kJ_per_mol": -177.6, "centre": "Ge2", "centre's_charge": 1.8, "centre's_neighbours": [{"atoms": "Ge2–N5", "group": "NH₄, which leaves", "length_ang": 3.835, "bond_order": 0, "charge": -0.62, "hydrogen_bonds_accepted": 0}, {"atoms": "Ge2–F1", "group": "F", "length_ang": 1.856, "bond_order": 0.48, "charge": -0.66, "hydrogen_bonds_accepted": 0}, {"atoms": "Ge2–F3", "group": "F", "length_ang": 1.852, "bond_order": 0.5, "charge": -0.65, "hydrogen_bonds_accepted": 0}, {"atoms": "Ge2–F4", "group": "F", "length_ang": 1.896, "bond_order": 0.43, "charge": -0.62, "hydrogen_bonds_accepted": 1}, {"atoms": "Ge2–F6", "group": "F", "length_ang": 1.854, "bond_order": 0.49, "charge": -0.65, "hydrogen_bonds_accepted": 0}, {"atoms": "Ge2–O7", "group": "OH", "length_ang": 1.853, "bond_order": 0.62, "charge": -0.94, "hydrogen_bonds_accepted": 0}, {"atoms": "Ge2–O8", "group": "OH", "length_ang": 1.873, "bond_order": 0.58, "charge": -0.88, "hydrogen_bonds_accepted": 1}]}], "barrier": {"at_25_C_kJ_per_mol": {"ωB97M-V": 72.2, "PBE0-D3(BJ)": 70.4, "r²SCAN-D4": 74.4, "LC-ωPBE-D3(BJ)": 75.4, "CCSD(T)": 65.5, "ωB97M-V in C-PCM": 66.6}, "range_over_the_methods_kJ_per_mol": 9.9, "that_range_as_percent_of_ωB97M-V's_barrier": 14, "by_ωB97M-V_it_runs": "from intermediate 4 to saddle 4", "its_parts_by_ωB97M-V_kJ_per_mol": {"energy_in_a_vacuum": 42.9, "the_continuum": 38.7, "zero_point_energy": -7.3, "thermal_enthalpy": 0.9, "minus_T_times_entropy": -3.0}, "the_same_rise_by_the_structures'_B3LYP-D4_kJ_per_mol": 73.2}, "rates": [{"celsius": 25, "barrier_by_ωB97M-V_kJ_per_mol": 72.2, "log10_of_the_rate_per_second_with_1_mol_per_L_of_etchant": {"ωB97M-V": 0.1, "PBE0-D3(BJ)": 0.5, "r²SCAN-D4": -0.2, "LC-ωPBE-D3(BJ)": -0.4, "CCSD(T)": 1.3, "ωB97M-V in C-PCM": 1.1}}, {"celsius": 80, "barrier_by_ωB97M-V_kJ_per_mol": 71.9, "log10_of_the_rate_per_second_with_1_mol_per_L_of_etchant": {"ωB97M-V": 2.2, "PBE0-D3(BJ)": 2.5, "r²SCAN-D4": 1.9, "LC-ωPBE-D3(BJ)": 1.8, "CCSD(T)": 3.2, "ωB97M-V in C-PCM": 3.1}}], "net_reaction": {"about": "That bond's reaction with the neutral reagent, between separate molecules in the continuum with no explicit water, each at 1 mol/L but for water, which is pure. Against eight measured equilibria, ωB97M-V's net reactions are 28 kJ/mol (109%) too favourable for the four in which HF replaces a borate's OH, and 6 (47%) off on average for the rest. Against the NBS tables (Wagman et al., J. Phys. Chem. Ref. Data 11, Suppl. 2, 1982), ωB97M-V in SMD hydrates a lone HF 14 kJ/mol (43%) too weakly, and a water 4 kJ/mol (16%) too strongly, which by itself makes the side with HF too high.", "smiles": "F + [NH2][Ge]([F])([F])[F] >> N + [F][Ge]([F])([F])[F]", "free_energy_at_25_C_kJ_per_mol": {"ωB97M-V": 1.9, "PBE0-D3(BJ)": 4.7, "r²SCAN-D4": -4.2, "LC-ωPBE-D3(BJ)": 4.5, "CCSD(T)": 5.2, "ωB97M-V in C-PCM": 1.7}, "energy_without_thermal_terms_by_ωB97M-V_kJ_per_mol": 2.4}, "other_saddles_or_held_points": {"about": "These are the structures' own B3LYP-D4 energies, with no thermal terms, above the reactants' complex. None is on the paths above.", "list": [{"between": ["intermediate 4", "an adduct"], "is_a_saddle": true, "energy_kJ_per_mol": -66.1, "changing_bonds_ang": ["N–H 1.28", "O–H 1.05", "O–H 1.48", "O–H 1.23"]}, {"between": ["an adduct", "an adduct"], "is_a_saddle": true, "energy_kJ_per_mol": -56.8, "changing_bonds_ang": ["Ge–O 2.97"]}, {"between": ["the reactants' complex", "intermediate 2"], "is_a_saddle": true, "energy_kJ_per_mol": 3.2, "changing_bonds_ang": ["Ge–O 3.25"]}, {"between": ["the reactants' complex", "an adduct"], "is_a_saddle": true, "energy_kJ_per_mol": 4.0, "changing_bonds_ang": ["Ge–F 3.30"]}]}, "starts_in_the_search": 8026, "series": ["MF₃–NH₂, in which what changes is the element M", "GeF₃–NH₂ with each etchant"], "structures_ang": {"the separate cluster": ["N 0.252 -0.089 -1.194", "Ge 0.010 0.111 0.563", "F 0.091 1.783 1.042", "F 1.253 -0.697 1.476", "F -1.459 -0.434 1.341", "H 0.307 -1.072 -1.475", "H -0.455 0.397 -1.753"], "the reactants' complex": ["F -1.621 -2.291 0.765", "Ge -1.936 -0.577 0.989", "F -3.204 -0.581 2.184", "F -2.740 -0.183 -0.512", "N -0.615 0.555 1.351", "F 1.289 0.283 -0.639", "O 1.173 -2.346 -0.513", "O -0.559 0.758 -2.450", "O 3.032 2.000 0.269", "H -0.254 0.442 2.301", "H 0.152 0.486 0.648", "H 0.306 -2.525 -0.118", "H 1.224 -1.356 -0.558", "H 0.147 0.587 -1.773", "H -1.383 0.513 -2.002", "H 2.630 2.873 0.154", "H 2.361 1.362 -0.095"], "held point 1": ["F -1.530 -0.711 -2.044", "Ge 0.180 -1.104 -2.103", "F 0.161 -2.810 -1.744", "F 0.530 -1.075 -3.814", "N 1.351 -0.157 -1.156", "F 0.193 0.682 1.216", "O -1.810 1.700 -0.171", "O -0.899 -1.702 1.129", "O 1.726 1.743 3.035", "H -1.935 1.033 -0.863", "H 1.714 0.631 -1.700", "H -1.056 1.346 0.367", "H 0.965 0.177 -0.248", "H -1.741 -1.564 0.673", "H -0.502 -0.795 1.199", "H 1.128 1.323 2.359", "H 1.525 1.284 3.863"], "intermediate 1": ["F 0.294 -0.837 -3.499", "Ge 0.174 -0.840 -1.668", "F 0.247 0.945 -1.695", "F -1.523 -1.384 -1.814", "N 1.673 -1.830 -1.458", "F 1.535 0.257 1.590", "O -0.151 2.088 2.442", "O -0.114 -0.773 0.240", "O -2.142 0.726 1.139", "H 0.556 1.455 2.144", "H 1.718 -2.386 -0.605", "H 0.087 2.940 2.046", "H 1.955 -2.374 -2.272", "H -0.944 -0.279 0.499", "H 0.695 -0.307 0.855", "H -1.515 1.331 1.612", "H -2.545 1.268 0.444"], "saddle 1": ["F 0.865 0.044 1.803", "Ge -0.884 0.306 1.518", "F -1.098 0.458 3.342", "F -1.232 2.062 1.392", "N -2.019 -1.105 1.415", "F 2.323 -0.332 -2.345", "O 1.298 1.905 -1.455", "O -0.584 0.284 -0.360", "O 0.544 -1.597 -1.376", "H -2.483 -1.230 0.517", "H -2.672 -1.204 2.189", "H 1.775 1.104 -1.809", "H 0.028 1.003 -0.672", "H 0.897 -2.191 -0.694", "H 1.902 2.297 -0.807", "H -0.047 -0.727 -0.834", "H 1.387 -1.076 -1.824"], "intermediate 2": ["F -0.954 -2.974 0.181", "Ge -0.147 -1.460 0.688", "F 0.201 -2.244 2.318", "F -0.502 -0.810 -1.042", "N 1.676 -1.190 0.383", "F 2.384 1.102 1.051", "O -1.946 2.024 0.096", "O -1.174 -0.243 1.473", "O 0.049 1.712 -1.788", "H 2.243 -1.855 0.915", "H 2.080 0.144 0.774", "H -1.295 2.051 -0.645", "H -0.183 1.844 -2.719", "H -2.811 1.943 -0.334", "H -0.068 0.749 -1.627", "H -1.462 0.497 0.883", "H 1.908 -1.292 -0.608"], "saddle 2": ["F -0.045 1.935 -0.815", "Ge -0.253 1.364 0.951", "F -0.072 3.061 1.461", "F -0.440 0.872 2.706", "N 1.278 0.285 0.792", "F -0.725 -2.250 -1.499", "O -1.895 0.754 0.605", "O 0.645 -2.120 0.430", "O -0.376 0.021 -2.830", "H -0.015 -2.194 -0.461", "H 1.868 0.582 0.010", "H -2.114 0.885 -0.331", "H 1.840 0.319 1.647", "H -0.248 0.700 -2.141", "H 0.936 -0.983 0.606", "H 0.129 -2.410 1.200", "H -0.513 -0.822 -2.330"], "intermediate 3": ["F 0.808 2.695 0.678", "Ge -0.501 1.533 1.052", "F -1.538 2.939 1.545", "F -0.662 0.902 2.720", "N 0.862 0.090 0.773", "F -1.040 -1.008 -1.616", "O -1.630 1.037 -0.206", "O -0.605 -2.446 0.501", "O 1.394 -0.242 -2.096", "H -0.053 -3.208 0.271", "H 1.249 0.116 -0.188", "H -1.372 0.225 -0.748", "H 1.636 0.190 1.437", "H 1.364 0.562 -2.635", "H 0.443 -0.849 0.899", "H -0.800 -1.993 -0.366", "H 0.445 -0.542 -2.021"], "saddle 3": ["F 1.892 -0.286 -0.974", "Ge 1.059 0.730 0.317", "F 0.162 1.509 1.708", "F 2.577 1.570 0.703", "N 1.077 -0.893 1.414", "F -1.226 -0.797 0.173", "O 0.178 1.643 -0.928", "O -0.268 -1.886 -2.012", "O -2.508 1.391 -0.231", "H 1.801 -1.560 1.129", "H 1.176 -0.686 2.413", "H -2.128 0.479 -0.070", "H 0.137 -1.295 1.233", "H 0.612 -1.475 -1.959", "H -0.717 -1.513 -1.209", "H -3.054 1.306 -1.026", "H -0.770 1.764 -0.681"], "intermediate 4": ["F 1.366 -0.568 -2.249", "Ge 0.262 0.183 -0.982", "F 1.492 -0.168 0.328", "F -0.940 0.660 -2.290", "N 1.253 1.919 -1.352", "F -0.738 1.166 0.247", "O -0.614 -1.395 -0.614", "O -0.954 -2.380 1.876", "O -1.081 0.263 2.823", "H 1.140 2.210 -2.327", "H 0.909 2.679 -0.758", "H -0.952 0.669 1.942", "H 2.257 1.815 -1.173", "H -0.809 -2.047 0.950", "H -0.137 -2.847 2.105", "H -1.417 -1.463 -1.152", "H -1.036 -0.699 2.625"], "saddle 4": ["F -2.190 1.479 -1.036", "Ge -0.463 1.152 -0.554", "F 1.271 1.011 0.049", "F -0.475 2.755 0.228", "N -1.300 0.740 2.260", "F 0.100 1.297 -2.228", "O -0.803 -0.579 -0.202", "O 0.760 -2.621 -1.164", "O 2.958 -0.871 -1.136", "H -1.036 -0.560 0.752", "H -2.064 1.419 2.240", "H 0.415 -2.826 -2.047", "H 0.167 -1.910 -0.820", "H 2.272 -1.570 -1.218", "H -1.581 0.008 2.918", "H -0.497 1.214 2.679", "H 2.465 -0.137 -0.722"], "the products' complex": ["F -0.098 3.251 -0.348", "Ge 0.687 1.613 0.034", "F 2.140 2.133 -0.989", "F 1.674 0.044 0.434", "N -1.360 -1.513 -0.831", "F 1.488 2.387 1.516", "O -0.753 1.040 1.049", "O -0.093 0.800 -1.463", "O 0.557 -2.261 1.129", "H -2.293 -1.300 -0.466", "H -1.448 -2.178 -1.607", "H -0.639 1.362 1.955", "H 0.249 -2.212 2.047", "H -0.772 -1.924 -0.073", "H 0.544 0.771 -2.191", "H 1.004 -1.396 0.961", "H -0.886 -0.617 -1.156"]}, "run_times": ["search by a learned potential (OrbMol-v2) plus a model of solvation, 2 runs (10 to 17 atoms): 170 to 1,068 s each on 16 vCPUs (Intel Xeon).", "convergence of saddles, with the descents to their ends, by B3LYP-D4 in C-PCM water, in PySCF, 9 runs (17 atoms): 170 to 461 s each on 8 vCPUs (AMD EPYC, Intel Xeon).", "relaxation of the lowest candidates by B3LYP-D4 in C-PCM water, in PySCF, 6 runs (17 atoms): 207 to 324 s each on 8 vCPUs (AMD EPYC, Intel Xeon).", "vibrations by B3LYP-D4 in C-PCM water, in PySCF, 11 runs (17 atoms): 226 to 319 s each on 16 vCPUs (AMD EPYC, Intel Xeon).", "def2-TZVPD single points in PySCF, in four functionals in SMD water, and in ωB97M-V also in C-PCM and a vacuum, 20 runs (2 to 17 atoms): 11 to 556 s each on 4 vCPUs (AMD EPYC, Intel Xeon).", "search by a learned potential (OrbMol-v2) plus a model of solvation, 4 runs (2 to 7 atoms): 11 to 112 s each on 4 vCPUs (AMD EPYC).", "relaxation of the lowest candidates by B3LYP-D4 in C-PCM water, in PySCF, 5 runs (2 to 10 atoms): 12 to 149 s each on 4 vCPUs (AMD EPYC, Intel Xeon).", "vibrations by B3LYP-D4 in C-PCM water, in PySCF, 5 runs (2 to 10 atoms): 7 to 75 s each on 4 vCPUs (AMD EPYC, Intel Xeon)."]}